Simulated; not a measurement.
{"series": "Monolayers of CuInP₂S₆'s type, with Cu, Bi and X", "what_changes": "the element X", "about": "These values are gathered from the members' own records, and the series may have further members that aren't given here. A pair of members is compared in the methods that have both. The methods disagree on it if two put it in opposite orders, each by more than any stated margin, and it's otherwise too close to tell if one is within that margin. Signs are counted likewise. A percentage is null where the mean size is within the margin. Agreement between methods doesn't show that they're right.", "quantities": [{"quantity": "the size of the polarisation, in pC/m", "methods_and_checks": ["Plane-wave PAW DFT in VASP, for free-standing layers with static nuclei, each in its method's own structure. Any values in HSE06 or the RPA are instead single points on the r²SCAN+rVV10 structures. Each layer's type of structure is assumed, and it may never have been made in that form. The cell is hexagonal, with 10 atoms. The polar shift is the height of the mobile ion (Cu or Ag) over the middle of the chalcogens' two planes. The barrier is the top of the path over the polar form, with that form's lattice held. Polarisations, energies and gaps weren't checked against measurements. r²SCAN+rVV10's polar displacements are 21% off those measured in bulk crystals."], "members": [{"member": "CuBiP₂Se₆", "note": "In r²SCAN+rVV10, PBEsol and LDA another form lies lower. In PBEsol its path has a deeper well, and so a climb that is greater than the barrier.", "r²SCAN+rVV10": 2.57, "r²SCAN": 2.43, "PBEsol": 2.87, "LDA": 2.88, "HSE06": 2.55}, {"member": "CuBiP₂S₆", "note": "In r²SCAN and LDA another form lies lower.", "r²SCAN+rVV10": 2.49, "r²SCAN": 2.49, "PBEsol": 2.42, "LDA": 2.37, "HSE06": 2.51}], "agreement": {"margin": 0.1, "all methods": {"on_each_member's_sign": {"agree": 2, "disagree": 0}, "on_each_pair's_order": {"agree": 0, "disagree": 0, "too_close_to_tell": 1}}, "r²SCAN against r²SCAN+rVV10": {"on_each_member's_sign": {"agree": 2, "disagree": 0}, "on_each_pair's_order": {"agree": 0, "disagree": 0, "too_close_to_tell": 1}, "mean_difference": -0.07, "mean_absolute_difference_as_percent_of_the_mean_size": 2.8, "mean_absolute_difference_in_changes_between_members_as_percent_of_their_mean_size": null}, "PBEsol against r²SCAN+rVV10": {"on_each_member's_sign": {"agree": 2, "disagree": 0}, "on_each_pair's_order": {"agree": 0, "disagree": 0, "too_close_to_tell": 1}, "mean_difference": 0.115, "mean_absolute_difference_as_percent_of_the_mean_size": 7.3, "mean_absolute_difference_in_changes_between_members_as_percent_of_their_mean_size": null}, "LDA against r²SCAN+rVV10": {"on_each_member's_sign": {"agree": 2, "disagree": 0}, "on_each_pair's_order": {"agree": 0, "disagree": 0, "too_close_to_tell": 1}, "mean_difference": 0.095, "mean_absolute_difference_as_percent_of_the_mean_size": 8.5, "mean_absolute_difference_in_changes_between_members_as_percent_of_their_mean_size": null}, "HSE06 against r²SCAN+rVV10": {"on_each_member's_sign": {"agree": 2, "disagree": 0}, "on_each_pair's_order": {"agree": 0, "disagree": 0, "too_close_to_tell": 1}, "mean_difference": 0.0, "mean_absolute_difference_as_percent_of_the_mean_size": 0.8, "mean_absolute_difference_in_changes_between_members_as_percent_of_their_mean_size": null}}}, {"quantity": "the barrier to uniform reversal with the lattice held, in meV per cell", "methods_and_checks": ["Plane-wave PAW DFT in VASP, for free-standing layers with static nuclei, each in its method's own structure. Any values in HSE06 or the RPA are instead single points on the r²SCAN+rVV10 structures. Each layer's type of structure is assumed, and it may never have been made in that form. The cell is hexagonal, with 10 atoms. The polar shift is the height of the mobile ion (Cu or Ag) over the middle of the chalcogens' two planes. The barrier is the top of the path over the polar form, with that form's lattice held. Polarisations, energies and gaps weren't checked against measurements. r²SCAN+rVV10's polar displacements are 21% off those measured in bulk crystals."], "members": [{"member": "CuBiP₂Se₆", "note": "In r²SCAN+rVV10, PBEsol and LDA another form lies lower. In PBEsol its path has a deeper well, and so a climb that is greater than the barrier.", "r²SCAN+rVV10": 74.2, "r²SCAN": 99.79, "PBEsol": 36.62, "LDA": 36.61, "HSE06": 75.44}, {"member": "CuBiP₂S₆", "note": "In r²SCAN and LDA another form lies lower.", "r²SCAN+rVV10": 186.65, "r²SCAN": 213.0, "PBEsol": 162.61, "LDA": 162.97, "HSE06": 199.52}], "agreement": {"margin": 0.5, "all methods": {"on_each_member's_sign": {"agree": 2, "disagree": 0}, "on_each_pair's_order": {"agree": 1, "disagree": 0}}, "r²SCAN against r²SCAN+rVV10": {"on_each_member's_sign": {"agree": 2, "disagree": 0}, "on_each_pair's_order": {"agree": 1, "disagree": 0}, "mean_difference": 26.0, "mean_absolute_difference_as_percent_of_the_mean_size": 19.9, "mean_absolute_difference_in_changes_between_members_as_percent_of_their_mean_size": 0.7}, "PBEsol against r²SCAN+rVV10": {"on_each_member's_sign": {"agree": 2, "disagree": 0}, "on_each_pair's_order": {"agree": 1, "disagree": 0}, "mean_difference": -30.8, "mean_absolute_difference_as_percent_of_the_mean_size": 23.6, "mean_absolute_difference_in_changes_between_members_as_percent_of_their_mean_size": 12.0}, "LDA against r²SCAN+rVV10": {"on_each_member's_sign": {"agree": 2, "disagree": 0}, "on_each_pair's_order": {"agree": 1, "disagree": 0}, "mean_difference": -30.6, "mean_absolute_difference_as_percent_of_the_mean_size": 23.5, "mean_absolute_difference_in_changes_between_members_as_percent_of_their_mean_size": 12.4}, "HSE06 against r²SCAN+rVV10": {"on_each_member's_sign": {"agree": 2, "disagree": 0}, "on_each_pair's_order": {"agree": 1, "disagree": 0}, "mean_difference": 7.05, "mean_absolute_difference_as_percent_of_the_mean_size": 5.4, "mean_absolute_difference_in_changes_between_members_as_percent_of_their_mean_size": 10.3}}}, {"quantity": "the energy with no polar shift over the polar form's, on that form's lattice, in meV per cell", "methods_and_checks": ["Plane-wave PAW DFT in VASP, for free-standing layers with static nuclei, each in its method's own structure. Any values in HSE06 or the RPA are instead single points on the r²SCAN+rVV10 structures. Each layer's type of structure is assumed, and it may never have been made in that form. The cell is hexagonal, with 10 atoms. The polar shift is the height of the mobile ion (Cu or Ag) over the middle of the chalcogens' two planes. The barrier is the top of the path over the polar form, with that form's lattice held. Polarisations, energies and gaps weren't checked against measurements. r²SCAN+rVV10's polar displacements are 21% off those measured in bulk crystals."], "members": [{"member": "CuBiP₂Se₆", "note": "In r²SCAN+rVV10, PBEsol and LDA another form lies lower. In PBEsol its path has a deeper well, and so a climb that is greater than the barrier.", "r²SCAN+rVV10": 108.17, "r²SCAN": 153.48, "PBEsol": 53.33, "LDA": 48.41, "HSE06": 85.96}, {"member": "CuBiP₂S₆", "note": "In r²SCAN and LDA another form lies lower.", "r²SCAN+rVV10": 249.23, "r²SCAN": 301.33, "PBEsol": 207.43, "LDA": 198.11, "HSE06": 229.77}], "agreement": {"margin": 0.5, "all methods": {"on_each_member's_sign": {"agree": 2, "disagree": 0}, "on_each_pair's_order": {"agree": 1, "disagree": 0}}, "r²SCAN against r²SCAN+rVV10": {"on_each_member's_sign": {"agree": 2, "disagree": 0}, "on_each_pair's_order": {"agree": 1, "disagree": 0}, "mean_difference": 48.7, "mean_absolute_difference_as_percent_of_the_mean_size": 27.3, "mean_absolute_difference_in_changes_between_members_as_percent_of_their_mean_size": 4.8}, "PBEsol against r²SCAN+rVV10": {"on_each_member's_sign": {"agree": 2, "disagree": 0}, "on_each_pair's_order": {"agree": 1, "disagree": 0}, "mean_difference": -48.3, "mean_absolute_difference_as_percent_of_the_mean_size": 27.0, "mean_absolute_difference_in_changes_between_members_as_percent_of_their_mean_size": 9.2}, "LDA against r²SCAN+rVV10": {"on_each_member's_sign": {"agree": 2, "disagree": 0}, "on_each_pair's_order": {"agree": 1, "disagree": 0}, "mean_difference": -55.4, "mean_absolute_difference_as_percent_of_the_mean_size": 31.0, "mean_absolute_difference_in_changes_between_members_as_percent_of_their_mean_size": 6.1}, "HSE06 against r²SCAN+rVV10": {"on_each_member's_sign": {"agree": 2, "disagree": 0}, "on_each_pair's_order": {"agree": 1, "disagree": 0}, "mean_difference": -20.8, "mean_absolute_difference_as_percent_of_the_mean_size": 11.7, "mean_absolute_difference_in_changes_between_members_as_percent_of_their_mean_size": 1.9}}}, {"quantity": "the polar shift, in Å", "methods_and_checks": ["Plane-wave PAW DFT in VASP, for free-standing layers with static nuclei, each in its method's own structure. Any values in HSE06 or the RPA are instead single points on the r²SCAN+rVV10 structures. Each layer's type of structure is assumed, and it may never have been made in that form. The cell is hexagonal, with 10 atoms. The polar shift is the height of the mobile ion (Cu or Ag) over the middle of the chalcogens' two planes. The barrier is the top of the path over the polar form, with that form's lattice held. Polarisations, energies and gaps weren't checked against measurements. r²SCAN+rVV10's polar displacements are 21% off those measured in bulk crystals."], "members": [{"member": "CuBiP₂Se₆", "note": "In r²SCAN+rVV10, PBEsol and LDA another form lies lower. In PBEsol its path has a deeper well, and so a climb that is greater than the barrier.", "r²SCAN+rVV10": 1.276, "r²SCAN": 1.329, "PBEsol": 1.246, "LDA": 1.255}, {"member": "CuBiP₂S₆", "note": "In r²SCAN and LDA another form lies lower.", "r²SCAN+rVV10": 1.355, "r²SCAN": 1.386, "PBEsol": 1.349, "LDA": 1.35}], "agreement": {"margin": 0.01, "all methods": {"on_each_member's_sign": {"agree": 2, "disagree": 0}, "on_each_pair's_order": {"agree": 1, "disagree": 0}}, "r²SCAN against r²SCAN+rVV10": {"on_each_member's_sign": {"agree": 2, "disagree": 0}, "on_each_pair's_order": {"agree": 1, "disagree": 0}, "mean_difference": 0.042, "mean_absolute_difference_as_percent_of_the_mean_size": 3.2, "mean_absolute_difference_in_changes_between_members_as_percent_of_their_mean_size": 27.8}, "PBEsol against r²SCAN+rVV10": {"on_each_member's_sign": {"agree": 2, "disagree": 0}, "on_each_pair's_order": {"agree": 1, "disagree": 0}, "mean_difference": -0.018, "mean_absolute_difference_as_percent_of_the_mean_size": 1.4, "mean_absolute_difference_in_changes_between_members_as_percent_of_their_mean_size": 30.4}, "LDA against r²SCAN+rVV10": {"on_each_member's_sign": {"agree": 2, "disagree": 0}, "on_each_pair's_order": {"agree": 1, "disagree": 0}, "mean_difference": -0.013, "mean_absolute_difference_as_percent_of_the_mean_size": 1.0, "mean_absolute_difference_in_changes_between_members_as_percent_of_their_mean_size": 20.3}}}, {"quantity": "the gap, in eV", "methods_and_checks": ["Plane-wave PAW DFT in VASP, for free-standing layers with static nuclei, each in its method's own structure. Any values in HSE06 or the RPA are instead single points on the r²SCAN+rVV10 structures. Each layer's type of structure is assumed, and it may never have been made in that form. The cell is hexagonal, with 10 atoms. The polar shift is the height of the mobile ion (Cu or Ag) over the middle of the chalcogens' two planes. The barrier is the top of the path over the polar form, with that form's lattice held. Polarisations, energies and gaps weren't checked against measurements. r²SCAN+rVV10's polar displacements are 21% off those measured in bulk crystals."], "members": [{"member": "CuBiP₂Se₆", "note": "In r²SCAN+rVV10, PBEsol and LDA another form lies lower. In PBEsol its path has a deeper well, and so a climb that is greater than the barrier.", "r²SCAN+rVV10": 1.702, "r²SCAN": 1.701, "PBEsol": 1.27, "LDA": 1.256, "HSE06": 2.241}, {"member": "CuBiP₂S₆", "note": "In r²SCAN and LDA another form lies lower.", "r²SCAN+rVV10": 2.337, "r²SCAN": 2.348, "PBEsol": 2.042, "LDA": 2.013, "HSE06": 2.93}], "agreement": {"margin": 0.02, "all methods": {"on_each_member's_sign": {"agree": 2, "disagree": 0}, "on_each_pair's_order": {"agree": 1, "disagree": 0}}, "r²SCAN against r²SCAN+rVV10": {"on_each_member's_sign": {"agree": 2, "disagree": 0}, "on_each_pair's_order": {"agree": 1, "disagree": 0}, "mean_difference": 0.005, "mean_absolute_difference_as_percent_of_the_mean_size": 0.3, "mean_absolute_difference_in_changes_between_members_as_percent_of_their_mean_size": 1.9}, "PBEsol against r²SCAN+rVV10": {"on_each_member's_sign": {"agree": 2, "disagree": 0}, "on_each_pair's_order": {"agree": 1, "disagree": 0}, "mean_difference": -0.364, "mean_absolute_difference_as_percent_of_the_mean_size": 18.0, "mean_absolute_difference_in_changes_between_members_as_percent_of_their_mean_size": 21.6}, "LDA against r²SCAN+rVV10": {"on_each_member's_sign": {"agree": 2, "disagree": 0}, "on_each_pair's_order": {"agree": 1, "disagree": 0}, "mean_difference": -0.385, "mean_absolute_difference_as_percent_of_the_mean_size": 19.1, "mean_absolute_difference_in_changes_between_members_as_percent_of_their_mean_size": 19.2}, "HSE06 against r²SCAN+rVV10": {"on_each_member's_sign": {"agree": 2, "disagree": 0}, "on_each_pair's_order": {"agree": 1, "disagree": 0}, "mean_difference": 0.566, "mean_absolute_difference_as_percent_of_the_mean_size": 28.0, "mean_absolute_difference_in_changes_between_members_as_percent_of_their_mean_size": 8.5}}}]}